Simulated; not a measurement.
{"material": "amorphous Hf₀.₆Al₀.₄O₁.₈ on AlGaAs₂", "family": "amorphous insulators on silicon, germanium and other cubic channels", "design": {"channel": "AlGaAs2", "host": "Hf", "guest": "Al", "share": 0.4, "nitrogen": 0}, "what": "one cell of amorphous Hf₀.₆Al₀.₄O₁.₈", "formula": "Al16Hf24O72", "method": "Quenched from the melt with the learned potential PET-MAD, which also gave the vibrations, and relaxed with its cell in r²SCAN (our DFT code). The gap with vibrations is from one snapshot, so its difference from the gap at rest is noisy. A gap is at Γ. It passes over one filled level for every 20 anions, and up to as many empty ones that are spread over fewer than ten atoms. The optical permittivity is from r²SCAN in VASP.", "check_against_measurements": {"summary": "This method failed its check, against internal photoemission from one group on 12 channels and photoemission from seven groups on silicon. Between channels, a change in the insulator's conduction edge over the channel's valence edge was 0.68 eV off (root mean square), where 0.5 was allowed and predicting no change gives 0.70. A change of insulator was 0.69 eV off for electrons, against 0.64, and 0.87 for holes, against 0.92. Without silica, both were about twice as far off as predicting no change. Against internal photoemission, the conduction edges of insulators other than silica lay 0.5 eV too low on silicon, on average, and 0.5 eV too high on germanium. Barriers for holes were 0.7 eV too high on average, and Al₂O₃'s and HfO₂'s on silicon 0.9 to 2.3 eV too high. Nine of the alloy channels weren't compared, SiGe among them. The channel's gap, which the barrier for electrons subtracts, is unchecked, as are the density, the permittivity and the bonds.", "properties": {}}, "caveats": ["By our own rule, a cell is partly crystallised if its cations' strongest Bragg peak is over half a perfect crystal's. Glassy ones have 0.15 to 0.4 of it, and some lie between.", "The hybrid's gaps of these glasses can miss those of real films by about 2 eV either way. Silica's is 9.9 eV against a measured 8.9 (Afanas'ev and Stesmans, 2000)."], "quench_ps": 14.1, "partly_crystallised": false, "density_g_cm3": 6.97, "optical_permittivity_zz": 3.605, "gap_ev": {"r2scan": 4.773, "hse06": 5.857, "dielectric_dependent_pbe0": 6.876, "dielectric_dependent_pbe0_with_vibrations": 6.692}, "cations": {"Al": {"anions_around": 4.562, "median_bond_angstrom": 1.815}, "Hf": {"anions_around": 6.417, "median_bond_angstrom": 2.117}}, "largest_force_left_ev_angstrom": 0.037, "structure_from_learned_potential": {"lattice_angstrom": [[11.218, 0.0, 0.0], [0.0, 11.218, 0.0], [0.0, 0.0, 11.218]], "sites_fractional": [["O", 0.656, 0.8506, 0.1542], ["Al", 0.067, 0.8012, 0.8631], ["Al", 0.7346, 0.1323, 0.0358], ["Al", 0.0672, 0.7168, 0.0972], ["Hf", 0.3331, 0.5955, 0.0071], ["O", 0.6465, 0.2787, 0.0581], ["O", 0.9982, 0.1859, 0.2129], ["O", 0.6865, 0.1102, 0.1898], ["Hf", 0.7829, 0.5877, 0.1682], ["O", 0.0949, 0.1349, 0.9082], ["O", 0.6288, 0.5271, 0.2131], ["Hf", 0.6408, 0.2016, 0.7802], ["Al", 0.504, 0.8559, 0.1273], ["O", 0.4845, 0.0907, 0.7547], ["O", 0.2999, 0.9647, 0.8871], ["O", 0.3227, 0.4377, 0.6391], ["O", 0.6591, 0.5374, 0.51], ["O", 0.0941, 0.9105, 0.7454], ["O", 0.0143, 0.7877, 0.4761], ["Al", 0.8927, 0.2927, 0.6586], ["Hf", 0.3123, 0.7465, 0.3415], ["Hf", 0.0097, 0.5903, 0.4502], ["Al", 0.1736, 0.5087, 0.26], ["Al", 0.4691, 0.8296, 0.5956], ["O", 0.4691, 0.2134, 0.5175], ["O", 0.4668, 0.2971, 0.8929], ["Hf", 0.3782, 0.2837, 0.3878], ["O", 0.3146, 0.6146, 0.1882], ["O", 0.7637, 0.3214, 0.3103], ["Al", 0.9973, 0.4676, 0.039], ["O", 0.1706, 0.6262, 0.3728], ["Hf", 0.9435, 0.8205, 0.6537], ["O", 0.8273, 0.9848, 0.0597], ["O", 0.5029, 0.2983, 0.2369], ["O", 0.0366, 0.4443, 0.3358], ["O", 0.0484, 0.6902, 0.7447], ["Hf", 0.493, 0.9621, 0.8783], ["O", 0.6838, 0.1262, 0.6319], ["Hf", 0.7268, 0.9856, 0.5321], ["O", 0.7074, 0.6569, 0.001], ["Hf", 0.7426, 0.6971, 0.4837], ["O", 0.8911, 0.645, 0.5843], ["Hf", 0.4588, 0.501, 0.2485], ["Hf", 0.4317, 0.434, 0.7818], ["O", 0.4578, 0.4412, 0.4219], ["O", 0.0997, 0.5572, 0.1234], ["O", 0.4442, 0.9991, 0.0677], ["O", 0.742, 0.5983, 0.7635], ["Hf", 0.2599, 0.8808, 0.0508], ["Hf", 0.1736, 0.3359, 0.6292], ["O", 0.7324, 0.8522, 0.3874], ["O", 0.086, 0.0559, 0.4235], ["O", 0.9094, 0.7223, 0.1057], ["O", 0.0678, 0.337, 0.9909], ["O", 0.1512, 0.7957, 0.2065], ["Hf", 0.2338, 0.2862, 0.9424], ["O", 0.4676, 0.6565, 0.3457], ["O", 0.6397, 0.0842, 0.919], ["O", 0.8239, 0.4264, 0.6437], ["O", 0.3567, 0.736, 0.5287], ["O", 0.9067, 0.9929, 0.5951], ["O", 0.4804, 0.8246, 0.7534], ["O", 0.3764, 0.8583, 0.2165], ["O", 0.3445, 0.2233, 0.0719], ["O", 0.8841, 0.1838, 0.005], ["O", 0.2441, 0.9069, 0.4013], ["O", 0.4707, 0.577, 0.8957], ["Al", 0.4572, 0.0876, 0.5998], ["Hf", 0.006, 0.0622, 0.083], ["Hf", 0.9302, 0.2973, 0.3263], ["O", 0.2824, 0.4008, 0.2765], ["O", 0.9346, 0.2487, 0.5103], ["O", 0.8318, 0.2242, 0.7872], ["O", 0.9008, 0.8213, 0.8464], ["O", 0.3016, 0.04, 0.5992], ["O", 0.2574, 0.2427, 0.7721], ["Al", 0.4876, 0.3084, 0.0513], ["Hf", 0.773, 0.9639, 0.2513], ["Hf", 0.4742, 0.5873, 0.5209], ["Hf", 0.7959, 0.8179, 0.9904], ["O", 0.8781, 0.4482, 0.1357], ["O", 0.428, 0.4535, 0.0764], ["O", 0.5258, 0.5702, 0.6938], ["O", 0.1985, 0.0342, 0.1258], ["O", 0.5992, 0.3662, 0.721], ["O", 0.2244, 0.2443, 0.4836], ["O", 0.0684, 0.8872, 0.0047], ["O", 0.5312, 0.9636, 0.5405], ["O", 0.421, 0.7743, 0.0112], ["O", 0.6412, 0.8521, 0.9006], ["Al", 0.6805, 0.4895, 0.6599], ["Al", 0.994, 0.1047, 0.5371], ["Al", 0.3409, 0.0938, 0.162], ["Hf", 0.196, 0.055, 0.7573], ["O", 0.5783, 0.7365, 0.5393], ["O", 0.0663, 0.4835, 0.5858], ["O", 0.9549, 0.9509, 0.2321], ["O", 0.9527, 0.5397, 0.9116], ["O", 0.0149, 0.3479, 0.7556], ["O", 0.767, 0.8271, 0.6198], ["Al", 0.9687, 0.2446, 0.885], ["Al", 0.6558, 0.2647, 0.2192], ["O", 0.0838, 0.1532, 0.6548], ["O", 0.7982, 0.0702, 0.3948], ["Al", 0.245, 0.0659, 0.4466], ["Hf", 0.6031, 0.6826, 0.839], ["Hf", 0.9436, 0.539, 0.7393], ["Hf", 0.074, 0.8904, 0.3478], ["O", 0.2713, 0.4569, 0.8985], ["O", 0.1828, 0.7167, 0.97], ["O", 0.8534, 0.6238, 0.3449], ["O", 0.3354, 0.1159, 0.3177]]}, "structure_after_r2scan": {"lattice_angstrom": [[10.758, 0.065, 0.238], [0.065, 11.753, -0.22], [0.238, -0.22, 11.066]], "sites_fractional": [["O", 0.6646, 0.8518, 0.1687], ["Al", 0.0717, 0.8099, 0.8617], ["Al", 0.7443, 0.12, 0.0198], ["Al", 0.0678, 0.693, 0.1023], ["Hf", 0.3275, 0.5847, 0.0064], ["O", 0.6592, 0.2705, 0.037], ["O", 0.0097, 0.1888, 0.2084], ["O", 0.6902, 0.1189, 0.1789], ["Hf", 0.7748, 0.5877, 0.1624], ["O", 0.1447, 0.1393, 0.925], ["O", 0.6207, 0.5058, 0.1831], ["Hf", 0.6375, 0.2225, 0.7956], ["Al", 0.5198, 0.8375, 0.1034], ["O", 0.4196, 0.0815, 0.7714], ["O", 0.2963, 0.9367, 0.8932], ["O", 0.3384, 0.4721, 0.6299], ["O", 0.6599, 0.5505, 0.5105], ["O", 0.1026, 0.9133, 0.7439], ["O", 0.0103, 0.7914, 0.4697], ["Al", 0.8909, 0.3154, 0.6574], ["Hf", 0.3119, 0.7346, 0.3388], ["Hf", 0.0011, 0.5918, 0.4483], ["Al", 0.1691, 0.4984, 0.2587], ["Al", 0.4576, 0.8281, 0.597], ["O", 0.4527, 0.2127, 0.5262], ["O", 0.4738, 0.3004, 0.8868], ["Hf", 0.3732, 0.2821, 0.3944], ["O", 0.3139, 0.6002, 0.1882], ["O", 0.7794, 0.3179, 0.3016], ["Al", 0.002, 0.463, 0.0195], ["O", 0.1661, 0.6178, 0.3675], ["Hf", 0.9427, 0.8301, 0.6547], ["O", 0.8296, 0.9856, 0.0588], ["O", 0.5086, 0.2983, 0.2256], ["O", 0.0259, 0.4422, 0.3372], ["O", 0.0517, 0.7046, 0.7401], ["Hf", 0.488, 0.9627, 0.8767], ["O", 0.6312, 0.1194, 0.6533], ["Hf", 0.7165, 0.9888, 0.5422], ["O", 0.7003, 0.6663, 0.0105], ["Hf", 0.7399, 0.7134, 0.4831], ["O", 0.886, 0.6602, 0.587], ["Hf", 0.4507, 0.4839, 0.2456], ["Hf", 0.4389, 0.441, 0.7775], ["O", 0.4618, 0.4329, 0.4197], ["O", 0.1051, 0.5428, 0.1175], ["O", 0.4437, 0.9768, 0.0687], ["O", 0.7451, 0.6024, 0.7734], ["Hf", 0.2603, 0.8661, 0.058], ["Hf", 0.1852, 0.3751, 0.638], ["O", 0.7426, 0.8659, 0.3965], ["O", 0.0933, 0.0554, 0.4406], ["O", 0.9093, 0.7214, 0.1086], ["O", 0.0727, 0.335, 0.9709], ["O", 0.1418, 0.7855, 0.2093], ["Hf", 0.2563, 0.2944, 0.9416], ["O", 0.4635, 0.6344, 0.3467], ["O", 0.6373, 0.0821, 0.9047], ["O", 0.8354, 0.4458, 0.6267], ["O", 0.3432, 0.7353, 0.5307], ["O", 0.9016, 0.9963, 0.5961], ["O", 0.4905, 0.8251, 0.7546], ["O", 0.3899, 0.8261, 0.2074], ["O", 0.3611, 0.1983, 0.061], ["O", 0.9039, 0.1594, 0.9726], ["O", 0.2482, 0.8985, 0.3903], ["O", 0.4908, 0.5523, 0.9148], ["Al", 0.4589, 0.0937, 0.6123], ["Hf", 0.0184, 0.0608, 0.0779], ["Hf", 0.945, 0.2869, 0.3405], ["O", 0.2763, 0.3925, 0.2812], ["O", 0.9367, 0.2371, 0.5231], ["O", 0.8222, 0.2431, 0.7781], ["O", 0.8957, 0.828, 0.8491], ["O", 0.2912, 0.0488, 0.5916], ["O", 0.2682, 0.2756, 0.7625], ["Al", 0.4909, 0.2983, 0.0528], ["Hf", 0.7637, 0.9782, 0.257], ["Hf", 0.468, 0.5828, 0.5225], ["Hf", 0.7992, 0.8201, 0.0051], ["O", 0.8696, 0.4576, 0.1107], ["O", 0.3882, 0.422, 0.0701], ["O", 0.5254, 0.5832, 0.7026], ["O", 0.202, 0.0167, 0.1445], ["O", 0.6099, 0.377, 0.7117], ["O", 0.2073, 0.2829, 0.4913], ["O", 0.0727, 0.899, 0.9994], ["O", 0.5165, 0.9599, 0.5472], ["O", 0.4229, 0.7479, 0.9981], ["O", 0.6233, 0.851, 0.939], ["Al", 0.6851, 0.5044, 0.6578], ["Al", 0.0039, 0.1069, 0.5692], ["Al", 0.346, 0.0848, 0.1581], ["Hf", 0.2147, 0.0478, 0.7694], ["O", 0.5665, 0.7382, 0.5268], ["O", 0.0726, 0.5096, 0.5889], ["O", 0.9515, 0.9672, 0.2384], ["O", 0.9759, 0.5563, 0.9088], ["O", 0.0178, 0.3591, 0.7463], ["O", 0.7573, 0.836, 0.6277], ["Al", 0.9967, 0.2285, 0.8562], ["Al", 0.6709, 0.2689, 0.204], ["O", 0.0587, 0.1428, 0.7137], ["O", 0.7588, 0.082, 0.4043], ["Al", 0.2594, 0.0421, 0.4379], ["Hf", 0.5912, 0.6847, 0.8555], ["Hf", 0.9443, 0.5607, 0.7389], ["Hf", 0.0676, 0.8971, 0.348], ["O", 0.269, 0.4676, 0.8821], ["O", 0.1773, 0.7135, 0.9749], ["O", 0.845, 0.6275, 0.3395], ["O", 0.3423, 0.1148, 0.3181]]}, "run_times": ["r²SCAN and HSE06 on the channel's crystal in our DFT code (8 atoms): 41 s on 16 vCPUs (AMD EPYC).", "melt, quench and vibrations of the glass with PET-MAD, 6 runs (112 atoms): 1,629 to 2,533 s each on 4 vCPUs (AMD EPYC).", "r²SCAN relaxation of the glass in our DFT code, 6 runs (112 atoms): 223 to 724 s each on 16 vCPUs (AMD EPYC, Intel Xeon).", "levels of the glass in our DFT code, once with HSE06 and twice with dielectric-dependent PBE0, 6 runs (112 atoms): 414 to 774 s each on 16 vCPUs (AMD EPYC, Intel Xeon).", "melt and quench of the insulator on the channel with PET-MAD, 10 runs (240 atoms): 598 to 1,535 s each on 16 vCPUs (AMD EPYC, Intel Xeon).", "r²SCAN relaxation of the stack in our DFT code, 10 runs (240 atoms): 207 to 866 s each on 16 vCPUs (AMD EPYC, Intel Xeon)."]}